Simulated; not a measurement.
{"formula": "Mg3ZnO4", "space_group": "Cm", "property": "point defect", "of": {"defect": "N on O's site", "site": ["O", "2a", 0.3032, 0, 0.3046]}, "method": {"name": "HSE06 supercell at one k-point, with the atoms held where r²SCAN left them after a search in PBEsol, and corrected for its size, with a higher spin's energy counted from its closed shell's by a second code", "program": "VASP 6.6.1, with our DFT code for the band gap and the permittivities, our DFT code for the energy of a higher spin against its closed shell, and pydefect 0.10.1 for the correction", "known_error": "Only two deep acceptors' levels were checked, which were 0.06 and 0.13 eV deeper than measured. None of those checks against measurement had a state whose energy was counted from its closed shell's by a second code, as one is here."}, "notes": ["The remaining notes are on the crystal's structure and ground state.", "The gap in r²SCAN is typically 20 to 30% too narrow, by our tests."], "caution": "Some of these results are doubtful; see the notes after them.", "structure": {"cell": {"a": 11.656, "b": 3.274, "c": 5.655, "beta": 119}, "sites": [["Mg", "2a", 0, 0, 0], ["Mg", "2a", 0.2488, 0, 0.915], ["Mg", "2a", 0.498, 0, 0.5028], ["Zn", "2a", 0.7461, 0, 0.4172], ["O", "2a", 0.0554, 0, 0.723], ["O", "2a", 0.3032, 0, 0.3046], ["O", "2a", 0.5503, 0, 0.2197], ["O", "2a", 0.8053, 0, 0.8086]], "relaxed_in": "r²SCAN", "starting_structure": "an ordered model of a disordered alloy, made by putting other elements into a structure from the Materials Project or the Crystallography Open Database and relaxing it with the learned potential PET-OMat"}, "values": {"host_band_gap_eV": 4.32, "stable_charges": null, "transition_levels": [{"charges": "+3/+2", "above_valence_band_eV": null, "below_conduction_band_eV": null}, {"charges": "+2/+1", "above_valence_band_eV": null, "below_conduction_band_eV": null}, {"charges": "+1/0", "above_valence_band_eV": null, "below_conduction_band_eV": null}, {"charges": "0/-1", "above_valence_band_eV": 2.44, "below_conduction_band_eV": 1.88}]}, "ground_state": {"method": "r²SCAN", "program": "our DFT code", "energy_above_hull_meV_per_atom": 82, "magnetic_order": "none"}, "notes_on_the_results": {"notes": ["Charges from +3 to −1 were calculated, in a supercell of 72 atoms whose images lie 9.8 Å apart. There, at one mean-value k-point, away from Γ, VASP relaxed 18 defect structures with PBEsol, and then, with r²SCAN, the best at each charge that the defect held. A relaxation stops, often at its first step in the second functional, once it is predicted to gain under 4 meV more in the first or 8 meV in the second, and that gain is counted. One that runs out of steps may have up to 50 meV left. The size correction (after Kumagai and Oba) uses a static permittivity of 5.9 to 7.2 by axis. Of three sites it is on the one that is lowest at a charge of −1, by 0.45 and 0.90 eV in PBEsol. Its other charges were started only there, and on another site its levels may differ. Of the four sites that O has, only three were calculated.", "VASP then ran HSE06 on five of the defect's structures and on the perfect cell, with the atoms held. Those are the states that were stable in r²SCAN or might become so, and the hybrid hasn't tested any other charge. The valence-band top is the perfect cell's highest level, moved by r²SCAN's step from its k-point to the true top, and the gap of 4.3 eV is HSE06's by our DFT code.", "The level (0/−1) lies 2.44 eV above the valence-band top and 1.88 eV below the conduction-band bottom.", "At a charge of −1, it has 2 Zn at 1.90 Å and 2 Mg at 1.97 to 2.00 Å, where O had 2 Mg at 1.98 Å and 2 Zn at 1.99 Å. At a charge of 0, with one unpaired electron and 74% of the atoms' spin on one N, it has 2 Zn at 1.95 Å and 2 Mg at 2.05 to 2.13 Å, where O had 2 Mg at 1.98 Å and 2 Zn at 1.99 Å. At a charge of +1, with two unpaired electrons and 66% of the atoms' spin on one N, it has 2 Zn at 1.96 to 2.00 Å and 2 Mg at 2.17 to 2.22 Å, where O had 2 Mg at 1.98 Å and 2 Zn at 1.99 Å. At a charge of +2, with one unpaired electron and 78% of the atoms' spin on one N, it has 1 O at 1.47 Å and 2 Mg at 2.04 Å, where O had 2 Mg at 1.98 Å and 2 Zn at 1.99 Å, and lies 1.1 Å off the site. At a charge of +3, with two unpaired electrons and 64% of the atoms' spin on one N, it has 1 O at 1.31 Å and 1 Mg at 2.18 Å, where O had 2 Mg at 1.98 Å and 2 Zn at 1.99 Å, and lies 1.4 Å off the site, and one Mg atom has moved 0.8 Å away from the defect's site.", "Where a closed shell's last filled and first empty orbitals lay close in energy and were at least partly localised, our DFT code relaxed it in r²SCAN both without spin and as a triplet. For the charge of +3, where they lay 0.38 eV apart, the triplet was then relaxed in VASP too, and there it lies 0.86 eV lower than the closed shell, and so takes its place. Our DFT code then ran HSE06 on both spins, each held at its own structure in r²SCAN. The higher spin's energy is VASP's for the closed shell plus our DFT code's difference, and its atoms' spins are our DFT code's, by Hirshfeld's partition. In HSE06 the triplet at +3 is 0.92 eV lower than the closed shell, and takes its place. No state with opposed spins and no net moment was sought.", "At a charge of +3, HSE06 leaves a force of 0.8 eV/Å, net of any in the perfect cell, on an atom, so that state might gain up to some tenths of an eV by relaxing.", "Where this defect's charge is +3 or +2, an atom has left its site, or a carrier lies some way off, so the defect has no clear centre. The size correction's point charge is then put at whichever of several places, among the defect's parts, makes the correction largest. One point charge describes so extended a defect only roughly, so those energies and their levels are less sure.", "Each charge's spin was chosen in PBEsol, unless a triplet was run as above, and at a k-point that splits degenerate levels, so a higher one may be the true one. Only the nearest neighbours are listed, so longer bonds may be left out.", "The charge +1 came out stable by no more than this method's error, so it may not be stable at all. In the study in r²SCAN, the last hole at a charge of +3 and +2 is bound hardly more deeply, if at all, than one that traps itself in the perfect crystal, which gains 0.32 eV with its self-interaction avoided. So it may belong or pass to the host, and those charges may not be stable. HSE06 often makes so wide a gap too narrow, by a few tenths of an eV or, in the widest, by over 2 eV, so levels may lie further from one edge or both than is given, and one just inside the true gap may be missed.", "With two or more holes, this defect may have a lower structure than the search found, since the atoms around it can then bond or move in more ways than were tried. So the values that this is likeliest to change aren't given, and the others are for the structures that were found.", "The remaining notes are on the crystal's structure and ground state.", "Another structure of this formula, one from the Materials Project in space group Pm-3m, lies 60 meV per atom below the crystal."]}, "run_times": {"this_property": ["Our DFT code, r²SCAN single point (8 atoms, 96 k-points): 5 s on 4 vCPUs (AMD EPYC).", "Our DFT code, HSE06 single point (8 atoms, 48 k-points): 14 s on 16 vCPUs (AMD EPYC).", "Our DFT code, r²SCAN single point with band energies (8 atoms, 225 k-points, bands at 4 k-points): 7 s on 4 vCPUs (AMD EPYC).", "Our DFT code, r²SCAN DFPT Γ-point phonons, permittivity and Born charges with their ground state (8 atoms, 96 k-points, further k-points of its own for the field's response): 18 s on 16 vCPUs (Intel Xeon).", "pydefect, finite-size charge corrections, 27 runs: 2 to 4 s each on 4 vCPUs, summing to 66 s.", "Our DFT code, r²SCAN relaxation of a supercell's atoms, to compare its spins, 2 runs (72 atoms, 1 k-point): 45 s (2 steps) and 3.0 min (spin-polarised, 3 steps) on 4 vCPUs (Intel Xeon).", "Our DFT code, HSE06 single point of a supercell, to compare its spins, 2 runs (72 atoms, 1 k-point): 8.3 min (spin-polarised) and 12 min on 4 vCPUs (Intel Xeon).", "Its runs, timed or not, include those on the perfect crystal, and the semilocal search for the defect's structures."]}}